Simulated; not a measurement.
{"formula": "Bi3ScMo2O12", "space_group": "C2/c", "property": "large polarons", "method": {"name": "r²SCAN, by Fröhlich's model and Feynman's solution of it, from the band masses, the Born charges and the vibrations at Γ", "program": "dft", "known_error": "In our tests on six simple semiconductors and halides, the electrons' coupling lay within 20% of the value that follows from measurements in five (listed by Devreese, arXiv:cond-mat/0004497) and was half of it in CuCl (whose measured phonon we took from memory), and holes, edges of d or f bands and compounds of Pb, Bi or Po weren't tested."}, "notes": ["Spin–orbit coupling is left out. Where an edge is made of the levels of Bi, other than s levels, it can change that carrier's mass severalfold, and the other values change with the mass.", "Masses are in electron masses, at the polar phonons' energy from each band edge, and α is the Fröhlich coupling. The model leaves out short-range forces, which can trap a carrier whatever its α.", "Here k is in the reciprocal vectors of the cell that is given.", "The remaining notes are on the crystal's structure and ground state.", "With spin–orbit coupling a gap in r²SCAN is usually too narrow, so it needn't be nearer the real one than the gap without."], "caution": "The crystal's structure or ground state is in some doubt; see the notes after the results.", "values": {"electron_frohlich_coupling": 6.11, "electron_polaron_binding_meV": null, "electron_polaron_mass_m_e": null, "hole_frohlich_coupling": 3.93, "hole_polaron_binding_meV": 200, "hole_polaron_mass_m_e": null, "mean_longitudinal_polar_phonon_meV": 48}, "structure": {"cell": {"a": 17.03, "b": 11.61, "c": 5.316, "beta": 104.54}, "sites": [["Bi", "4e", 0, 0.1621, 0.25], ["Bi", "8f", 0.1542, 0.3823, 0.4339], ["Sc", "4e", 0, 0.5897, 0.25], ["Mo", "8f", 0.1695, 0.1271, 0.9302], ["O", "8f", 0.0487, 0.2945, 0.53], ["O", "8f", 0.0822, 0.4764, 0.0843], ["O", "8f", 0.097, 0.0422, 0.7222], ["O", "8f", 0.1174, 0.2145, 0.1233], ["O", "8f", 0.216, 0.2129, 0.7356], ["O", "8f", 0.2488, 0.0451, 0.1346]], "relaxed_in": "r²SCAN", "starting_structure": "a calculated one from the Materials Project"}, "ground_state": {"method": "r²SCAN", "program": "dft", "energy_above_hull_meV_per_atom": 0, "magnetic_order": "none"}, "notes_on_the_results": {"notes": ["ε∞ is 5.08 and ε₀ is 25.1, and 1/ε∞ − 1/ε₀, as a mean over directions, is 0.157. The longitudinal polar modes that screen most lie between 15 and 110 meV. One mean stands for them only roughly.", "Electrons, at a point near k = (0.33, 0, −0.45): the conductivity mass is 3.4, and α uses ⟨√m⟩² = 4.6. Summed over the polar modes, α is 6.11, and with a mean phonon of 48 meV the length √(ħ/2mω) is 4.2 Å. The polaron is bound by 328 meV, and its mass is 46. With the band's anisotropy, the coupling adds to the polaron's mass, to first order, as α = 8.56 would in a round band. By direction and band, the masses run from about 1.1 to 18 or more, so one mass stands for them only roughly. The polaron's binding and mass count as no value, since so strongly coupled a carrier may well trap itself and hop, which a large polaron's model doesn't describe. Another valley at the zone-boundary point k = (1, 0, 0), 0.05 eV further from the gap, is left out.", "Holes, at a point near k = (1.17, 0, −0.43): the conductivity mass is 2.2, and α uses ⟨√m⟩² = 1.9. Summed over the polar modes, α is 3.93, and with a mean phonon of 48 meV the length √(ħ/2mω) is 6.4 Å. The polaron is bound by 200 meV, and its mass is 6.4. With the band's anisotropy, the coupling adds to the polaron's mass, to first order, as α = 4.50 would in a round band. By direction and band, the masses run from about 0.94 to 4.7 or more, so one mass stands for them only roughly. The band is no ellipsoid, and by a rough estimate its warping could change the polaron's mass by over a fifth. So the polaron's mass counts as no value.", "Each band within 0.12 eV of an edge is calculated out to 0.4 Å⁻¹ from it, and interpolated smoothly between the calculated directions. The conductivity mass is from the carriers' mean squared speed in those bands, by Boltzmann's weights. Their kT is set to two fifths of the phonons' energy, so that a parabolic band's current would be carried at that energy.", "For the coupling and the range of masses, a band is taken as a parabola in each direction, which understates α and the polaron's mass where it flattens further out. Where it doesn't reach the phonons' energy, the parabola is fitted where it comes nearest to that, and is rough. In the coupling, a split-off band counts by its Boltzmann factor at 300 K, or is left out if it's over 0.04 eV away and flat in some direction. A polaron's mass is the conductivity mass times the factor that Feynman's whole solution gives for the ellipsoid that best fits its band.", "The remaining notes are on the crystal's structure and ground state.", "The ground state's band edges weren't searched for again with spin–orbit coupling, so its gap with that may be too wide.", "Without spin–orbit coupling, a wide gap in r²SCAN of an oxide of Bi is typically within about 10% of the measured edge of absorption."]}, "run_times": {"this_property": ["r²SCAN DFPT Γ-point phonons, permittivity and Born charges with their ground state (36 atoms, 24 k-points, further k-points of its own for the field's response): 4.6 min on 16 vCPUs (Intel Xeon).", "r²SCAN single point with band energies, 5 runs (36 atoms, 24 k-points): from 10 s (bands at 5 k-points) to 1.9 min (bands at 197 k-points) on 16 vCPUs (Intel Xeon), summing to 3.7 min.", "r²SCAN single point with band energies, 2 runs (36 atoms, 24 k-points, bands at 1 k-point): 22 s each on 4 vCPUs (Intel Xeon).", "Together these used 2.2 vCPU-hours."]}}